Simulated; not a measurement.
{"formula": "ZnSe2O5", "space_group": "Pbcn", "property": "point defect", "of": {"defect": "C on O's site", "site": ["O", "4c", 0, 0.4309, 0.25]}, "method": {"name": "DD-RSH-CAM supercell at one k-point, with the atoms held where r²SCAN left them after a search in PBEsol, and corrected for its size", "program": "VASP 6.6.1, with our DFT code for the band gap and the permittivities, and pydefect 0.10.1 for the correction", "known_error": "Four deep acceptors' levels were 0.4 to 1.2 eV deeper than measured."}, "notes": ["In our tests on nine oxides of Zn, Cd or main-group metals, DD-RSH-CAM's gap was always wider than the measured one, by 0.7 eV on average. So this gap may be too wide, and levels may lie nearer one edge or both than is given.", "The remaining notes are on the crystal's structure and ground state.", "The gap in r²SCAN is typically 20 to 30% too narrow, by our tests."], "caution": "Some of these results are doubtful; see the notes after them.", "structure": {"cell": {"a": 6.801, "b": 10.436, "c": 6.055}, "sites": [["Zn", "4c", 0, 0.0597, 0.25], ["Se", "8d", 0.1319, 0.3453, 0.0296], ["O", "4c", 0, 0.4309, 0.25], ["O", "8d", 0.1579, 0.0668, 0.5448], ["O", "8d", 0.1951, 0.2097, 0.1569]], "relaxed_in": "r²SCAN", "starting_structure": "a calculated one from the Materials Project"}, "values": {"host_band_gap_eV": 5.61, "stable_charges": null, "transition_levels": [{"charges": "+4/+3", "above_valence_band_eV": 1.79, "below_conduction_band_eV": 3.82}, {"charges": "+3/+1", "above_valence_band_eV": null, "below_conduction_band_eV": null}, {"charges": "+1/0", "above_valence_band_eV": 3.11, "below_conduction_band_eV": 2.51}, {"charges": "0/-2", "above_valence_band_eV": 3.33, "below_conduction_band_eV": 2.28}]}, "ground_state": {"method": "r²SCAN", "program": "our DFT code", "energy_above_hull_meV_per_atom": 0, "magnetic_order": "none"}, "notes_on_the_results": {"notes": ["Charges from +4 to −2 were calculated, in a supercell of 128 atoms whose images lie 12.5 Å apart. There, at one mean-value k-point, away from Γ, VASP relaxed 26 defect structures with PBEsol, and then, with r²SCAN, the best at each charge that the defect held. A relaxation stops, often at its first step in the second functional, once it is predicted to gain under 4 meV more in the first or 8 meV in the second, and that gain is counted. One that runs out of steps may have up to 50 meV left. The size correction (after Kumagai and Oba) uses a static permittivity of 9.5 to 15.0 by axis. Of three sites it is on the one that is lowest at a charge of −2, by 0.02 and 0.35 eV in PBEsol. Its other charges were started only there, and on another site its levels may differ.", "VASP then ran DD-RSH-CAM on seven of the defect's structures and on the perfect cell, with the atoms held. Those are the states that were stable in r²SCAN or might become so, and the hybrid hasn't tested any other charge. The valence-band top is the perfect cell's highest level, moved by r²SCAN's step from its k-point to the true top, and the gap of 5.6 eV is DD-RSH-CAM's by our DFT code. DD-RSH-CAM's share of exact exchange falls from 100% at short range to 26% at long range, which is the inverse of the crystal's electronic permittivity, and is half way between at 0.4 Å.", "At a charge of +2 it was run only without spin, between two states that have spin. So a lower state there may have been missed, and the level that skips it isn't settled.", "As the Fermi level rises through the gap, the defect's charge seems to go from +4 to +3, then +1, then 0, then −2. (+4/+3) lies 1.79 eV above the valence-band top and 3.82 eV below the conduction-band bottom. (+3/+1) isn't settled, and came out 1.96 eV above the valence-band top and 3.65 eV below the conduction-band bottom. It takes more than one electron at once, but there the charge +2 lies 0.04 eV higher, so near that a negative U isn't shown. (+1/0) lies 3.11 eV above the valence-band top and 2.51 eV below the conduction-band bottom. (0/−2) lies 3.33 eV above the valence-band top and 2.28 eV below the conduction-band bottom. It takes more than one electron at once (negative U), and there the charge −1 lies 0.31 eV higher.", "Counting from the valence-band top, the study from r²SCAN's energies, in HSE06's gap of 4.4 eV, has (+4/+3) at 0.69 eV; (+3/+2) at 0.89 eV; (+2/+1) at 1.41 eV; (+1/0) at 2.30 eV; (0/−2) at 2.35 eV. That puts (+4/+3) 3.72 eV, (+3/+2) 3.52 eV, (+2/+1) 2.99 eV, (+1/0) 2.11 eV and (0/−2) 2.05 eV below HSE06's conduction-band bottom.", "At a charge of −2, it has 1 O at 1.29 Å and 1 Se at 1.97 Å, where O had 2 Se at 1.84 Å (of which 1 Se is now 2.16 Å away), and lies 0.6 Å off the site, and one O atom has moved 1.9 Å off its site. At a charge of 0, it has 1 O at 1.24 Å and 1 Se at 1.81 Å, where O had 2 Se at 1.84 Å (of which 1 Se is now 4.09 Å away), and lies 1.5 Å off the site, and one Se atom has moved 1.1 Å off its site. At a charge of +1, with one unpaired electron and 60% of the atoms' spin on one Se, it has 1 O at 1.20 Å, where O had 2 Se at 1.84 Å (of which 2 Se are now 2.07 to 2.16 Å away), and lies 0.6 Å off the site, and one O atom has moved 1.6 Å towards the defect's site. At a charge of +3, with one unpaired electron and 83% of the atoms' spin on one Se and one O, it has 1 O at 1.14 Å, where O had 2 Se at 1.84 Å (of which 2 Se are now 2.65 to 3.03 Å away), and lies 1.0 Å off the site, and one Se atom has moved 1.4 Å away from the defect's site. At a charge of +4, it has 1 O at 1.15 Å, where O had 2 Se at 1.84 Å (of which 2 Se are now 2.97 to 4.20 Å away), and lies 2.1 Å off the site, and one Se atom has moved 0.7 Å away from the defect's site.", "At a charge of +4, DD-RSH-CAM leaves a force of 3.4 eV/Å, net of any in the perfect cell, on an atom, so that state might gain up to some tenths of an eV by relaxing.", "No charge more positive than +4 was calculated, though it may reach one, so a level may be missing. At a charge of +4 it has moved so far that it is really an interstitial beside a vacancy. Only the nearest neighbours are listed, so longer bonds may be left out."]}, "run_times": {"this_property": ["Our DFT code, r²SCAN DFPT permittivity and Born charges with their ground state (32 atoms, 24 k-points, further k-points of its own for the field's response): 30 s on 16 vCPUs (AMD EPYC).", "Our DFT code, RPA@r²SCAN dielectric matrix at one q-point with its ground state (32 atoms, 2 k-points, 1,793 empty bands, 150 eV screening cutoff): 82 s on 16 vCPUs (AMD EPYC).", "Our DFT code, DD-RSH-CAM single point (32 atoms, 18 k-points): 3.9 min on 16 vCPUs (AMD EPYC).", "Our DFT code, DD-RSH-CAM's screened stand-in single point with band energies (32 atoms, 18 k-points, bands at 1 k-point): 3.2 min on 16 vCPUs (AMD EPYC).", "Our DFT code, r²SCAN single point (32 atoms, 24 k-points): 18 s on 4 vCPUs (AMD EPYC).", "Our DFT code, HSE06 single point with band energies (32 atoms, 18 k-points, bands at 1 k-point): 2.3 min on 16 vCPUs (AMD EPYC).", "Our DFT code, r²SCAN single point with band energies (32 atoms, 75 k-points, bands at 4 k-points): 12 s on 16 vCPUs (AMD EPYC).", "Our DFT code, r²SCAN DFPT Γ-point phonons, permittivity and Born charges with their ground state (32 atoms, 24 k-points, further k-points of its own for the field's response): 1.7 min on 16 vCPUs (AMD EPYC).", "pydefect, finite-size charge corrections, 34 runs: 2 to 3 s each on 4 vCPUs, summing to 78 s.", "Its runs, timed or not, include those on the perfect crystal, and the semilocal search for the defect's structures."]}}